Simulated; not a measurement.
{"formula": "Ba3Ta4O12", "space_group": "Im-3m", "property": "optical response and colour of a metal", "method": {"name": "r²SCAN", "program": "dft", "known_error": "In our tests on 21 metals, its reflectance near 633 nm missed the measured one by 4 percentage points in the median, but by 19 to 28 in copper, TiN and AuAl₂, and in an earlier test by 38 in VN."}, "notes": ["The spectrum is that of independent particles, without local fields or spin–orbit coupling. The free electrons' damping isn't calculated, but taken as 0.1 eV. The transitions between bands are smeared by 0.1 eV, and their lifetimes, which would smooth peaks and dips, are left out.", "A reflectance is a flat surface's at normal incidence, and the colour is that of its mirror reflection in daylight. They and ε are means over polarisations. The film is free-standing and has that mean ε, and the sunlight is AM1.5G. The sphere is far smaller than the wavelength, and a value for a range is a mean over photon energy. The dip is the lowest clear local minimum from 390 to 750 nm, and its place is only rough.", "The lowest plasmon is taken as the first energy at which ε₁ rises through zero with an ε₂ under 2, or under 5 if that zero is sharp. The strongest peak of energy loss can lie far higher."], "structure": {"cell": {"a": 8.09}, "sites": [["Ba", "6b", 0, 0.5, 0.5], ["Ta", "8c", 0.25, 0.25, 0.25], ["O", "24h", 0, 0.2538, 0.2538]], "relaxed_in": "r²SCAN", "starting_structure": "a calculated one from the Alexandria database"}, "values": {"unscreened_plasma_energy_of_free_electrons_eV": 3.7, "lowest_plasmon_eV": 1.86, "interband_onset_eV": null, "width_of_clear_window_above_plasmon_eV": 2.73, "reflectance_percent": {"450 nm": 6, "550 nm": 2, "633 nm": 3, "650 nm": 10}, "permittivity_at_633_nm": {"ε1": 0.51, "ε2": 0.22}, "dip_in_reflectance": {"wavelength_nm": 600, "reflectance_percent": 0}, "interband_ε2": {"0.5 eV": 6.9, "0.75 eV": 2.1, "1 eV": 0.62, "1.25 eV": 0.25, "1.5 eV": 0.12, "2 eV": 0.04, "3 eV": 0.09, "5 eV": 2.9}, "colour_CIELAB": {"L*": 17, "a*": 15, "b*": -22, "C*": 27}, "sunlight_absorbed_by_an_opaque_piece_percent": 51, "daylight_through_a_10_nm_film_percent": 98, "absorption_of_a_small_sphere_in_water_um2_per_um3": {"400 to 700 nm": 2.0, "700 to 1350 nm": 43}, "mean_interband_ε2_from_800_to_2500_nm": 1.5}, "ground_state": {"method": "r²SCAN", "program": "dft", "energy_above_hull_meV_per_atom": 26, "magnetic_order": "none"}, "notes_on_the_results": {"notes": ["The DFT code found the electrons' ground state again for the spectrum, with its own PAW datasets, at the structure that an earlier build had relaxed. The spectrum's ε₁ includes, at each photon energy, the part from the empty bands above those that are summed, and from the atoms' cores where their datasets allow that.", "With the transitions between bands, the lowest plasmon lies at 1.86 eV, where the mean ε₁ rises through zero and ε₂, with the free electrons' part, is 0.26.", "Up to 8 eV, the mean ε₂ of the transitions between bands has local peaks of 0.16 at 2.7 eV and 6.1 at 6.5 eV. It is already over 1 at 0.3 eV, the lowest energy that is looked at, so no onset is given. But it falls under 1 higher up. Counting only energies below 5 eV, it stays there longest from 0.90 eV, and that stretch ends at 4.59 eV. It stays under 1 from the plasmon up to 4.59 eV, which is a clear window of 2.73 eV.", "Between 0.5 and 5 eV, a small sphere of it in water absorbs with its most prominent peak at 1.41 eV, where its cross-section for each volume is 238 μm² per μm³ and ε is −3.5 + 0.64i. The sphere's plasmon needs ε₁ near −3.5 and a small ε₂."]}, "run_times": {"this_property": ["r²SCAN single point with independent-particle optics (19 atoms, 6×6×6 k-mesh, 119 empty bands, k·p interpolation between the k-points): 44 s on 16 vCPUs (Intel Xeon)."]}}